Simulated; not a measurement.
{"formula": "C10H6I2", "space_group": "Cc", "property": "orbital make-up of the electronic states", "method": {"name": "r²SCAN+rVV10, with Löwdin's projections of the states", "program": "our DFT code", "known_error": "In our tests on 61 crystals, our DFT code and VASP agreed within 0.05 eV on a centre and 1 point on a share nine times in ten, but another choice of orbitals often changes a share by 10 to 60% of itself, and typically moves a centre by 0.1 eV, or by 0.3 for an early metal's d and 0.7 for a metal's p."}, "notes": ["Our DFT code projects the states on free atoms' orbitals, made orthogonal by Löwdin's method, and our own script averages over energy, so counts and shares are approximate.", "A shell's centre is the mean energy of the middle 80% of its filled states, over all its element's atoms, and its marks are the means around their 10% and 90% points. Its count includes its share of the bonds, so a formally empty shell has one too.", "Energies are from the valence-band top, and states are counted down to −12 eV, or −17 for C 2p and I 5p. A shell may have gaps between its marks, so its centre is a mean and needn't be a level. Weight in a distant band can pull a mark far out, and the centre too.", "The shares of the highest filled and the lowest empty state are means over any states that are degenerate with them. Those within 0.3 eV can differ, since a flatter band nearby can outweigh that state.", "The rest of the states lies in shells that aren't named, such as most elements' outer s, or in no orbital, as between the atoms.", "These states are calculated without spin–orbit coupling, which would split I 5p."], "caution": "The crystal's structure or ground state is in some doubt; see the notes after the results.", "structure": {"cell": {"a": 7.44, "b": 23.737, "c": 5.518, "beta": 97.15}, "sites": [["C", "4a", 0, 0.0546, 0], ["C", "4a", 0.0104, 0.1305, 0.3218], ["C", "4a", 0.0565, 0.3468, 0.4522], ["C", "4a", 0.1599, 0.0623, 0.8981], ["C", "4a", 0.1726, 0.1583, 0.3009], ["C", "4a", 0.2942, 0.1022, 0.9554], ["C", "4a", 0.299, 0.1477, 0.1421], ["C", "4a", 0.4348, 0.4151, 0.6868], ["C", "4a", 0.455, 0.1077, 0.8482], ["C", "4a", 0.4619, 0.1771, 0.1301], ["H", "4a", 0.1858, 0.3327, 0.4047], ["H", "4a", 0.1838, 0.0328, 0.7543], ["H", "4a", 0.2053, 0.1931, 0.427], ["H", "4a", 0.3042, 0.4289, 0.7336], ["H", "4a", 0.4147, 0.4797, 0.424], ["H", "4a", 0.4325, 0.3532, 0.9603], ["I", "4a", 0.0323, 0.4456, 0.0804], ["I", "4a", 0.0579, 0.2561, 0.8518]], "relaxed_in": "r²SCAN+rVV10", "starting_structure": "a measured one from the Crystallography Open Database"}, "values": {"filled_shells": {"C 2p": {"electrons_per_atom": 3.0, "centre_eV": null, "lower_mark_eV": null, "upper_mark_eV": -1.8}, "H 1s": {"electrons_per_atom": 0.6, "centre_eV": -6.16, "lower_mark_eV": -9.5, "upper_mark_eV": -3.9}, "I 5p": {"electrons_per_atom": 5.0, "centre_eV": -2.5, "lower_mark_eV": -5.4, "upper_mark_eV": -1.2}}, "shares_within_0.3_eV_of_the_valence_band_top_percent": {"C 2p": 73, "I 5p": 25, "the rest": 2}, "shares_within_0.3_eV_of_the_conduction_band_bottom_percent": {"C 2p": 96, "I 5p": 1, "the rest": 3}, "shares_of_the_highest_filled_state_percent": {"C 2p": 71, "I 5p": 28, "the rest": 2}, "shares_of_the_lowest_empty_state_percent": {"C 2p": 96, "I 5p": 1, "the rest": 3}}, "ground_state": {"method": "r²SCAN+rVV10", "program": "our DFT code", "energy_above_hull_meV_per_atom": 269, "magnetic_order": "none"}, "notes_on_the_results": {"notes": ["Part of C 2p lies far down, among the s bands, which pull its lower mark down to −12.1 eV, and can pull its centre too, which comes out at −6.00 eV, so neither is given as a value.", "The remaining notes are on the crystal's structure and ground state.", "In our tests on crystals of molecules, so narrow a gap in r²SCAN+rVV10 was typically 25 to 40% narrower than HSE06's, which may itself be too narrow."]}, "run_times": {"this_property": ["Our DFT code, r²SCAN+rVV10 single point with density of states (36 atoms, 80 k-points, 640-point k-mesh for the density of states): 2.4 min on 16 vCPUs (AMD EPYC)."]}}